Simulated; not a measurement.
{"formula": "CsAuF4", "space_group": "Immm", "property": "band gap", "method": {"name": "HSE06, without phonons or spin–orbit coupling, but for the values that name the coupling", "program": "dft", "known_error": "In our one test on a compound with trivalent Cu, Ag or Au, the mixed-valent AgO, HSE06's gap was a few tenths of an eV narrower than the measured one, though it often overstates other metals' gaps between d levels."}, "notes": ["If this gap lies between the filled and the empty d levels of Au, excitations within that shell can absorb light far below it.", "The change that spin–orbit coupling makes to the gap is from HSE06 made self-consistent with it.", "Coordinates of k are in the reciprocal axes of the conventional cell."], "values": {"band_gap_eV": 4.55, "gap_type": "indirect", "valence_top_at": "zone-boundary point k = (0.5, 0.5, 0.5)", "conduction_bottom_at": "zone-boundary point k = (0.5, 0, 0.5)", "least_direct_gap_eV": 4.75, "least_direct_gap_at": "zone-boundary point k = (0.5, 0.5, 0.5)", "band_gap_with_spin_orbit_eV": 4.43, "least_direct_gap_with_spin_orbit_eV": 4.63}, "structure": {"cell": {"a": 5.384, "b": 6.64, "c": 12.676}, "sites": [["Cs", "4i", 0, 0, 0.2162], ["Au", "2b", 0, 0.5, 0.5], ["Au", "2d", 0.5, 0, 0.5], ["F", "4g", 0, 0.2095, 0], ["F", "4j", 0.5, 0, 0.3472], ["F", "8l", 0, 0.2983, 0.3899]], "relaxed_in": "r²SCAN", "starting_structure": "a calculated one from the Materials Project"}, "ground_state": {"method": "r²SCAN", "program": "dft", "energy_above_hull_meV_per_atom": 0, "band_gap_eV": 2.93, "band_gap_with_spin_orbit_eV": 2.78, "magnetic_order": "none"}, "notes_on_the_results": {"notes": ["In hindsight, the test on AgO probably shows no error of HSE06's."]}, "run_times": {"this_property": ["HSE06 single point with band energies, 2 runs (12 atoms): 13 s (16 k-points, bands at 3 k-points) and 18 s (48 k-points, bands at 2 k-points) on 16 vCPUs (AMD EPYC).", "HSE06+SOC single point with band energies (12 atoms, 16 k-points, bands at 3 k-points): 76 s on 16 vCPUs (AMD EPYC).", "Together these used 29 vCPU-minutes."]}}